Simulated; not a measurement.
{"material": "amorphous Hf₅₉Zr₄₁ oxide", "family": "amorphous high-κ oxides", "design": {"base": "Zr", "second": "Hf", "second_percent": 59, "third": null, "third_percent": 0, "fourth": null, "fourth_percent": 0, "nitrogen": 0}, "nominal_atomic_percent": {"Hf": 19.67, "O": 66.67, "Zr": 13.67}, "method": "The learned potential PET-MAD-S 1.6 cooled 6 melts of about 102 atoms (starting temperature 3900 to 4400 K) at 86 to 97 K/ps, with its pressure corrected to DFT's, to 45% of their starting temperature, and then to 300 K in a few ps. r²SCAN+rVV10 then relaxed each glass's atoms and volume at 0 K. Springs kept the hot anions from pairing. So fast a quench leaves more disorder than a real glass has, and the composition may really crystallise or unmix. VASP then calculated the cells in r²SCAN+rVV10 at one k-point, without spin. A cell counts as relaxed if no force is over 0.15 eV/Å. A learned potential proposes how the ions follow a strain or a field, and directions in which it slides are pinned. That can leave one cell's modulus a fifth too high. The moduli are Voigt's averages, an upper bound. Neighbours are counted within 1.32 times the cation's usual distance to its three nearest anions, and their means are over the cations. The mean bond length averages each kind of bond's median. The formation energy is from the elements' crystals and molecules, whose runs had their own cutoff and k-meshes, with no correction. The electrons' responses are plain r²SCAN's. The spectrum is of independent electrons on a finer mesh, with the empty bands raised by HSE06's shift. Tauc's line is fitted where α is 30,000 to 200,000 per cm, and no gap is given where it ends well below the cells' lowest transitions. The index is at 633 nm, from ε∞ in a finite field, with that spectrum's dispersion.", "check_against_measurements": {"summary": "Against measurements on dense films and bulk glasses of oxides and oxynitrides, this method's mean error, and its root-mean-square error in a change, were: density 1% low and 5% (45 cases); Young's modulus 18% low and 21% (29 cases); index 1% high and 3% (34 cases); dielectric constant κ 3% low and 37% (76 cases); Tauc gap 13% low and 23% (31 cases, and 1 with no value). Over amorphous materials of all sorts, they were 1% high and 2% for 50 bond lengths, and 1% high and 13% for 53 coordination numbers. No formation energy or thermal conductivity was compared.", "properties": {"density": {"bar": "met", "least_change_taken_as_resolved": "12%"}, "Young's modulus": {"bar": "missed, with an error in a change of 21% (23% among films), against a bar of 11% and 64% for predicting no change", "least_change_taken_as_resolved": "26%"}, "refractive index": {"bar": "missed, with an error in a change of 4.1% among films, against a bar of 3.5% and 19% for predicting no change", "least_change_taken_as_resolved": "7%"}, "dielectric constant κ": {"bar": "missed, with an error in a change of 37% (45% among films), against a bar of 15% and 90% for predicting no change", "least_change_taken_as_resolved": "57%"}, "Tauc gap": {"bar": "missed, with an error in a change of 23%, against a bar of 9% and 39% for predicting no change", "least_change_taken_as_resolved": "26%"}, "mean bond length": {"bar": "missed, with an error in a change of 2.7% among films, against a bar of 2% and 22% for predicting no change", "least_change_taken_as_resolved": "4%"}, "mean coordination number": {"bar": "missed, with an error in a change of 13% (15% among films), against a bar of 10% and 69% for predicting no change", "least_change_taken_as_resolved": "17%"}}}, "known_limit": "In the comparison with measurements, five of nine films with much La or Zr had a calculated κ of 1.6 to 1.8 times the measured one, though two of LaLuO₃ had a third too little. So a rise in κ that comes from adding either may not be real.", "density_g_per_cm3": {"mean": 7.826, "standard_error": 0.083, "cells": 6}, "youngs_modulus_gpa": {"mean": 148.743, "standard_error": 10.3, "cells": 6}, "refractive_index": {"mean": 2.133, "standard_error": 0.015, "cells": 4}, "static_dielectric_constant": {"mean": 20.47, "standard_error": 0.784, "cells": 4}, "tauc_gap_ev": {"mean": 5.221, "standard_error": 0.034, "cells": 4}, "mean_coordination": {"mean": 6.493, "standard_error": 0.062, "cells": 6}, "mean_bond_length_angstrom": {"mean": 2.118, "standard_error": 0.003, "cells": 6}, "formation_energy_ev_per_atom": {"mean": -3.7, "standard_error": 0.008, "cells": 6}, "reuss_lower_bound_on_youngs_modulus_gpa": 136.167, "neighbours": {"Hf": {"O": {"number": 6.458, "median_distance_angstrom": 2.11}}, "O": {"Hf": {"number": 1.909, "median_distance_angstrom": 2.11}, "Zr": {"number": 1.337, "median_distance_angstrom": 2.13}}, "Zr": {"O": {"number": 6.542, "median_distance_angstrom": 2.13}}}, "spectrum": {"note": "Near and below the gap it includes the defect states that so fast a quench leaves.", "photon_energy_ev": [4.2, 4.7, 5.2, 5.7, 6.2, 6.7, 7.2, 7.7, 8.2], "epsilon_2": [0.0, 0.0, 0.031, 0.346, 1.235, 2.714, 4.202, 5.226, 5.694]}, "notes_on_the_results": {"remarks": ["HSE06's highest filled and lowest empty levels at Γ, which may be a defect's, lie 5.19, 4.87, 5.09, 5.16 eV apart in the cells. It puts the six levels on each side of the gap 1.13 eV further apart, on average, than r²SCAN does.", "Tauc's line is fitted to the cells' mean r²SCAN spectrum of independent electrons, raised by that much, where α is 30,000 to 200,000 cm⁻¹. α first reaches 10,000 cm⁻¹ at 5.40 eV and 100,000 cm⁻¹ at 6.05 eV.", "The cells' own indices are 2.114, 2.173, 2.104, 2.139, and those cells' mean density is 7.812 g/cm³."]}, "run_times": ["melt and quench on the learned potential PET-MAD-S 1.6 (with VASP's single points, to correct its pressure), 5 runs (99 to 102 atoms): 4,245 to 8,058 s each on 4 vCPUs (AMD EPYC, Intel Xeon).", "r²SCAN+rVV10 relaxation in VASP, 6 runs (99 to 102 atoms): 340 to 834 s each on 16 vCPUs (AMD EPYC, Intel Xeon).", "r²SCAN response to a field in VASP, 4 runs (102 atoms): 1,096 to 2,165 s each on 16 vCPUs (AMD EPYC, Intel Xeon).", "r²SCAN+rVV10 force constants in VASP, 4 runs (102 atoms): 559 to 1,172 s each on 16 vCPUs (AMD EPYC, Intel Xeon).", "r²SCAN+rVV10 elastic constants in VASP, 6 runs (99 to 102 atoms): 813 to 1,940 s each on 16 vCPUs (AMD EPYC, Intel Xeon).", "HSE06 levels in VASP, 4 runs (102 atoms): 239 to 443 s each on 16 vCPUs (AMD EPYC).", "r²SCAN optical spectrum in VASP, 4 runs (102 atoms): 602 to 959 s each on 16 vCPUs (AMD EPYC, Intel Xeon).", "melt and quench on the learned potential PET-MAD-S 1.6 (102 atoms): 8,757 s on 4 vCPUs (AMD EPYC)."]}